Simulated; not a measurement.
{"formula": "Ag8Al3", "space_group": "C2/m", "property": "plasma frequency and Fermi velocity", "method": {"name": "r²SCAN", "program": "The DFT code and BoltzTraP2 26.3.1", "known_error": "In our tests on 28 metals, its plasma frequencies missed the measured ones by 13% in the median and were mostly too high, most of all in the magnets Fe and FeSn, at 1.7 and 2.6 times the measured."}, "notes": ["BoltzTraP2 interpolated the bands from 7046 irreducible k-points. The sums over the Fermi surface are at 300 K, without spin–orbit coupling. The plasma frequency is Drude's, unscreened. All electrons are taken to have one mean free path λ, which isn't calculated. Correlations that make electrons heavier are left out."], "caution": "The crystal's structure or ground state is in some doubt; see the notes after the results.", "values": {"plasma_frequency_eV": 7.63, "rms_fermi_velocity_1e5_m_per_s": 12.0, "resistivity_times_mean_free_path_1e-16_ohm_m2": 10.4, "lowest_plasma_frequency_eV": 7.15, "highest_plasma_frequency_eV": 8.14, "resistivity_times_mean_free_path_along_best_axis_1e-16_ohm_m2": 9.41, "resistivity_times_mean_free_path_along_worst_axis_1e-16_ohm_m2": 11.5}, "structure": {"cell": {"a": 9.262, "b": 3.869, "c": 10.552, "beta": 105.37}, "sites": [["Ag", "4i", 0.1842, 0, 0.2747], ["Ag", "4i", 0.2788, 0, 0.9111], ["Ag", "4i", 0.3695, 0, 0.5443], ["Ag", "4i", 0.4536, 0, 0.1828], ["Al", "2a", 0, 0, 0], ["Al", "4i", 0.095, 0, 0.6376]], "relaxed_in": "r²SCAN", "starting_structure": "a calculated one from the Alexandria database"}, "ground_state": {"method": "r²SCAN", "program": "dft", "energy_above_hull_meV_per_atom": 28, "magnetic_order": "none"}, "notes_on_the_results": {"notes": ["The plasma frequency is 8.14 eV along b, 7.58 normal to the ab plane and 7.15 along a, with a root mean square of 7.63. On their own k-mesh, these sums have 0.26 states per eV and atom at the Fermi level.", "The resistivity times λ is 9.41 × 10⁻¹⁶ Ω m² along b, 10.6 at 10° from the normal to the ab plane and 11.5 at 10° from a, with a harmonic mean of 10.4.", "The remaining notes are on the crystal's structure and ground state.", "Started from a learned potential's guess instead, DFT relaxes the crystal into another form, with space group C2/m and 16.58 Å³ per atom, which is 7 meV per atom lower.", "Another structure of this formula, one built by analogy with a form of Au₈Al₃, in space group R-3c, lies 11 meV per atom below the crystal."]}, "run_times": {"this_property": ["r²SCAN single point with band energies, 20 runs (11 atoms, 288 k-points): from 10 s (bands at 124 k-points) to 46 s (bands at 783 k-points) on 16 vCPUs, summing to 6.1 min.", "BoltzTraP2, band interpolation and Boltzmann transport, 4 runs (11 atoms, 7 bands): from 13 s (124 irreducible k-points) to 37 s (2,452 irreducible k-points) on 4 vCPUs (Intel Xeon), summing to 79 s.", "BoltzTraP2, band interpolation and Boltzmann transport (11 atoms, 7 bands, 7,046 irreducible k-points): 2.4 min on 32 vCPUs (AMD EPYC).", "Together these used 3.0 vCPU-hours."]}}